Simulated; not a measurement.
{"series": "Capture at the levels of B_C–Be_C in diamond", "what_changes": "the charge", "about": "These values are gathered from the members' own records, and the series may have further members that aren't given here. A pair of members is compared in the methods that have both. The methods disagree on it if two put it in opposite orders, each by more than any stated margin, and it's otherwise too close to tell if one is within that margin. Signs are counted likewise. A percentage is null where the mean size is within the margin. Agreement between methods doesn't show that they're right.", "quantities": [{"quantity": "the level above the valence band, in eV", "methods_and_checks": ["DFT, in supercells of 120 to 224 sites, with the screened hybrid HSE06, r²SCAN with 1/ε∞ of exact exchange (DD-r²SCAN), the middle-range hybrid HISS and plain r²SCAN. Each has its own band edges and its own curves, along the line between the two charges' minima. A small v is a vacancy. HSE06's levels passed their lab check, missing 55 measured ones, mostly in Si, Ge and GaN, by 0.13 eV on average (10% of the gap), while HISS's and r²SCAN's failed it. HSE06's differences within a host missed by 0.14 eV, nearly their own mean size, its only three in oxides were about 0.4 eV too shallow, and no gate oxide or silicon nitride was checked."], "members": [{"member": "(0/-1)", "HSE06": 0.69, "DD-r²SCAN": 0.82, "HISS": 0.87, "r²SCAN": 0.42}, {"member": "(-1/-2)", "note": "Its own record has further notes.", "HSE06": 3.45, "DD-r²SCAN": 3.46, "HISS": 3.79, "r²SCAN": 2.87}], "agreement": {"margin": 0.03, "all methods": {"on_each_member's_sign": {"agree": 2, "disagree": 0}, "on_each_pair's_order": {"agree": 1, "disagree": 0}}, "DD-r²SCAN against HSE06": {"on_each_member's_sign": {"agree": 2, "disagree": 0}, "on_each_pair's_order": {"agree": 1, "disagree": 0}, "mean_difference": 0.07, "mean_absolute_difference_as_percent_of_the_mean_size": 3.4, "mean_absolute_difference_in_changes_between_members_as_percent_of_their_mean_size": 4.3}, "HISS against HSE06": {"on_each_member's_sign": {"agree": 2, "disagree": 0}, "on_each_pair's_order": {"agree": 1, "disagree": 0}, "mean_difference": 0.26, "mean_absolute_difference_as_percent_of_the_mean_size": 12.6, "mean_absolute_difference_in_changes_between_members_as_percent_of_their_mean_size": 5.8}, "r²SCAN against HSE06": {"on_each_member's_sign": {"agree": 2, "disagree": 0}, "on_each_pair's_order": {"agree": 1, "disagree": 0}, "mean_difference": -0.425, "mean_absolute_difference_as_percent_of_the_mean_size": 20.5, "mean_absolute_difference_in_changes_between_members_as_percent_of_their_mean_size": 11.2}}}, {"quantity": "the mean of the two charges' relaxation energies, in eV", "methods_and_checks": ["DFT, in supercells of 120 to 224 sites, with the screened hybrid HSE06, r²SCAN with 1/ε∞ of exact exchange (DD-r²SCAN), the middle-range hybrid HISS and plain r²SCAN. Each has its own band edges and its own curves, along the line between the two charges' minima. A small v is a vacancy. These missed their lab check: 20 in HSE06, mostly in GaN, were too large by 0.17 eV on average (53% of their mean), as an offset and not a factor, though changes within a host were good to 28%."], "members": [{"member": "(0/-1)", "HSE06": 0.22, "DD-r²SCAN": 0.23, "HISS": 0.3, "r²SCAN": 0.1}, {"member": "(-1/-2)", "note": "Its own record has further notes.", "HSE06": 0.56, "DD-r²SCAN": 0.58, "HISS": 0.65, "r²SCAN": 0.51}], "agreement": {"margin": 0.03, "all methods": {"on_each_member's_sign": {"agree": 2, "disagree": 0}, "on_each_pair's_order": {"agree": 1, "disagree": 0}}, "DD-r²SCAN against HSE06": {"on_each_member's_sign": {"agree": 2, "disagree": 0}, "on_each_pair's_order": {"agree": 1, "disagree": 0}, "mean_difference": 0.015, "mean_absolute_difference_as_percent_of_the_mean_size": 3.8, "mean_absolute_difference_in_changes_between_members_as_percent_of_their_mean_size": 2.9}, "HISS against HSE06": {"on_each_member's_sign": {"agree": 2, "disagree": 0}, "on_each_pair's_order": {"agree": 1, "disagree": 0}, "mean_difference": 0.085, "mean_absolute_difference_as_percent_of_the_mean_size": 21.8, "mean_absolute_difference_in_changes_between_members_as_percent_of_their_mean_size": 2.9}, "r²SCAN against HSE06": {"on_each_member's_sign": {"agree": 2, "disagree": 0}, "on_each_pair's_order": {"agree": 1, "disagree": 0}, "mean_difference": -0.085, "mean_absolute_difference_as_percent_of_the_mean_size": 21.8, "mean_absolute_difference_in_changes_between_members_as_percent_of_their_mean_size": 20.6}}}]}